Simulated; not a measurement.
{"material": "amorphous Si₀.₉Al₀.₁O₁.₉₅ on 4H-SiC", "family": "amorphous insulators on GaN and silicon carbide", "design": {"channel": "4H-SiC", "host": "Si", "guest": "Al", "share": 0.1, "nitrogen": 0}, "what": "one periodic stack of amorphous Si₀.₉Al₀.₁O₁.₉₅ and 4H-SiC(0001), with two interfaces", "formula": "Al4C120H24O84Si153", "method": "Quenched from the melt with the learned potential PET-MAD, and partly relaxed in r²SCAN with the channel's inner planes held. The barriers use this stack's line-up, HSE06 edges for the channel, and dielectric-dependent PBE0 edges for the vibrating glass. The channel is two mirrored halves, whose backs are capped with hydrogen and face each other across a gap.", "check_against_measurements": {"summary": "Barriers for holes were compared with 18 photoemission values from three groups, mostly of simple oxides on GaN. A change of insulator within one group's values was 0.63 eV off, against 1.03 eV for predicting no change, but among the metal oxides alone it was hardly better than predicting no change. Barriers for electrons failed the same check (1.6 eV off, no better than no change), and oxynitrides, the interface's own dipole and the other properties are unchecked.", "properties": {"barrier for holes": {"bar": "missed, with an error in a change of 0.63 eV, where 0.5 was allowed and predicting no change gives 1.03", "least_change_taken_as_resolved": "0.65 eV"}}, "failed": {"barrier for electrons": "an error in a change of 1.63 eV, against a bar of 0.50 and 1.60 for predicting no change"}}, "known_limit": "Against 12 measured cases on GaN and SiC, ten of this method's conduction edges were within about 0.8 eV, as often high as low. MgO's was about 3 eV too low, and that of an oxide of Al and Ti 1.5 eV too high. So a change in the barrier for electrons between insulators was no better than predicting none.", "caveats": ["By our own rule, a cell is partly crystallised if its cations' strongest Bragg peak is over half a perfect crystal's. Glassy ones have 0.15 to 0.4 of it, and some lie between.", "The hybrid's gaps of these glasses can miss those of real films by about 2 eV either way. Silica's is 9.9 eV against a measured 8.9 (Afanas'ev and Stesmans, 2000), and MgO's barriers on GaN are 2.3 eV for holes and 0.1 for electrons, against a measured 1.2 and 2.8 (Supardan and colleagues, 2019)."], "against_photoemission": "This very pair wasn't compared. In the check's SiO₂ on 4H-SiC, the insulator's conduction edge over the channel's valence edge is 0.13 eV above one group's measured value, and the barrier for holes is 0.88 eV above one group's measured value. This design may miss by another amount.", "quench_ps": 13.8, "partly_crystallised": false, "strongest_bragg_peak_of_the_cations": 0.27, "barriers_ev": {"electrons": 3.2, "holes": 2.98}, "r2scan_gap_at_one_k_point_ev": 0.979, "largest_force_left_ev_angstrom": 0.077, "structure_from_learned_potential": {"lattice_angstrom": [[9.228, 5.328, 0.0], [-9.228, 5.328, 0.0], [0.0, 0.0, 45.822]], "sites_fractional": [["Si", 0.9996, 0.5125, 0.6002], ["Si", 0.1714, 0.8409, 0.5948], ["Si", 0.0024, 0.9989, 0.5977], ["Si", 0.1514, 0.3271, 0.6017], ["Si", 0.3329, 0.6682, 0.5898], ["Si", 0.3383, 0.1705, 0.6022], ["Si", 0.5009, 0.5021, 0.5982], ["Si", 0.6627, 0.8321, 0.5969], ["Si", 0.4968, 0.0033, 0.5956], ["Si", 0.6773, 0.3424, 0.6001], ["Si", 0.8323, 0.6734, 0.5963], ["Si", 0.8215, 0.1582, 0.5983], ["C", 0.1671, 0.6691, 0.5832], ["C", 0.3347, 0.0081, 0.5835], ["C", 0.1691, 0.1707, 0.5868], ["C", 0.3267, 0.4959, 0.5865], ["C", 0.4987, 0.8352, 0.5823], ["C", 0.5031, 0.3356, 0.5864], ["C", 0.6628, 0.6677, 0.5834], ["C", 0.8336, 0.9981, 0.5841], ["C", 0.6647, 0.1698, 0.5838], ["C", 0.8366, 0.5085, 0.584], ["C", 0.002, 0.8355, 0.5826], ["C", 0.9917, 0.3356, 0.5873], ["Si", 0.1658, 0.6665, 0.5419], ["Si", 0.3338, 0.003, 0.5427], ["Si", 0.1676, 0.1677, 0.5443], ["Si", 0.3316, 0.4978, 0.5431], ["Si", 0.5003, 0.834, 0.5415], ["Si", 0.5007, 0.333, 0.5443], ["Si", 0.6662, 0.6667, 0.5427], ["Si", 0.8338, 0.9996, 0.5431], ["Si", 0.6667, 0.1682, 0.5431], ["Si", 0.8338, 0.5009, 0.5432], ["Si", 0.0, 0.8338, 0.5423], ["Si", 0.9978, 0.3335, 0.5444], ["C", 0.1667, 0.5, 0.5295], ["C", 0.3333, 0.8333, 0.5295], ["C", 0.1667, 1.0, 0.5295], ["C", 0.3333, 0.3333, 0.5295], ["C", 0.5, 0.6667, 0.5295], ["C", 0.5, 0.1667, 0.5295], ["C", 0.6667, 0.5, 0.5295], ["C", 0.8333, 0.8333, 0.5295], ["C", 0.6667, 1.0, 0.5295], ["C", 0.8333, 0.3333, 0.5295], ["C", 0.0, 0.6667, 0.5295], ["C", 0.0, 0.1667, 0.5295], ["Si", 0.1667, 0.5, 0.4882], ["Si", 0.3333, 0.8333, 0.4882], ["Si", 0.1667, 1.0, 0.4882], ["Si", 0.3333, 0.3333, 0.4882], ["Si", 0.5, 0.6667, 0.4882], ["Si", 0.5, 0.1667, 0.4882], ["Si", 0.6667, 0.5, 0.4882], ["Si", 0.8333, 0.8333, 0.4882], ["Si", 0.6667, 1.0, 0.4882], ["Si", 0.8333, 0.3333, 0.4882], ["Si", 0.0, 0.6667, 0.4882], ["Si", 0.0, 0.1667, 0.4882], ["C", 0.1667, 0.6667, 0.4744], ["C", 0.3333, 0.0, 0.4744], ["C", 0.1667, 0.1667, 0.4744], ["C", 0.3333, 0.5, 0.4744], ["C", 0.5, 0.8333, 0.4744], ["C", 0.5, 0.3333, 0.4744], ["C", 0.6667, 0.6667, 0.4744], ["C", 0.8333, 0.0, 0.4744], ["C", 0.6667, 0.1667, 0.4744], ["C", 0.8333, 0.5, 0.4744], ["C", 0.0, 0.8333, 0.4744], ["C", 0.0, 0.3333, 0.4744], ["Si", 0.1667, 0.6667, 0.4332], ["Si", 0.3333, 0.0, 0.4332], ["Si", 0.1667, 0.1667, 0.4332], ["Si", 0.3333, 0.5, 0.4332], ["Si", 0.5, 0.8333, 0.4332], ["Si", 0.5, 0.3333, 0.4332], ["Si", 0.6667, 0.6667, 0.4332], ["Si", 0.8333, 0.0, 0.4332], ["Si", 0.6667, 0.1667, 0.4332], ["Si", 0.8333, 0.5, 0.4332], ["Si", 0.0, 0.8333, 0.4332], ["Si", 0.0, 0.3333, 0.4332], ["C", 1.0, 0.5, 0.4196], ["C", 0.1667, 0.8333, 0.4196], ["C", 0.0, 0.0, 0.4196], ["C", 0.1667, 0.3333, 0.4196], ["C", 0.3333, 0.6667, 0.4196], ["C", 0.3333, 0.1667, 0.4196], ["C", 0.5, 0.5, 0.4196], ["C", 0.6667, 0.8333, 0.4196], ["C", 0.5, 1.0, 0.4196], ["C", 0.6667, 0.3333, 0.4196], ["C", 0.8333, 0.6667, 0.4196], ["C", 0.8333, 0.1667, 0.4196], ["Si", 1.0, 0.5, 0.3783], ["Si", 0.1667, 0.8333, 0.3783], ["Si", 0.0, 0.0, 0.3783], ["Si", 0.1667, 0.3333, 0.3783], ["Si", 0.3333, 0.6667, 0.3783], ["Si", 0.3333, 0.1667, 0.3783], ["Si", 0.5, 0.5, 0.3783], ["Si", 0.6667, 0.8333, 0.3783], ["Si", 0.5, 1.0, 0.3783], ["Si", 0.6667, 0.3333, 0.3783], ["Si", 0.8333, 0.6667, 0.3783], ["Si", 0.8333, 0.1667, 0.3783], ["C", 0.1667, 0.6667, 0.3645], ["C", 0.3333, 0.0, 0.3645], ["C", 0.1667, 0.1667, 0.3645], ["C", 0.3333, 0.5, 0.3645], ["C", 0.5, 0.8333, 0.3645], ["C", 0.5, 0.3333, 0.3645], ["C", 0.6667, 0.6667, 0.3645], ["C", 0.8333, 0.0, 0.3645], ["C", 0.6667, 0.1667, 0.3645], ["C", 0.8333, 0.5, 0.3645], ["C", 0.0, 0.8333, 0.3645], ["C", 0.0, 0.3333, 0.3645], ["H", 0.1667, 0.6667, 0.3411], ["H", 0.3333, 0.0, 0.3411], ["H", 0.1667, 0.1667, 0.3411], ["H", 0.3333, 0.5, 0.3411], ["H", 0.5, 0.8333, 0.3411], ["H", 0.5, 0.3333, 0.3411], ["H", 0.6667, 0.6667, 0.3411], ["H", 0.8333, 0.0, 0.3411], ["H", 0.6667, 0.1667, 0.3411], ["H", 0.8333, 0.5, 0.3411], ["H", 0.0, 0.8333, 0.3411], ["H", 0.0, 0.3333, 0.3411], ["Si", 0.9909, 0.4924, 0.0002], ["Si", 0.1637, 0.831, 0.0004], ["Si", 0.007, 0.0053, 0.9992], ["Si", 0.1693, 0.3372, 0.0015], ["Si", 0.3238, 0.6663, 0.9977], ["Si", 0.3333, 0.1738, 0.0005], ["Si", 0.4988, 0.5029, 0.0016], ["Si", 0.6693, 0.8316, 0.9973], ["Si", 0.5079, 0.008, 0.9986], ["Si", 0.6607, 0.3339, 0.001], ["Si", 0.8312, 0.6686, 0.999], ["Si", 0.8416, 0.1693, 0.9999], ["C", 0.1603, 0.6632, 0.0138], ["C", 0.3352, 0.0033, 0.0118], ["C", 0.1671, 0.1695, 0.0148], ["C", 0.3334, 0.5065, 0.0141], ["C", 0.4996, 0.8339, 0.0103], ["C", 0.498, 0.336, 0.0154], ["C", 0.6666, 0.6684, 0.0136], ["C", 0.8346, 0.9991, 0.0122], ["C", 0.6727, 0.171, 0.0136], ["C", 0.8296, 0.5016, 0.0132], ["C", 0.9993, 0.835, 0.0131], ["C", 0.0023, 0.3344, 0.0147], ["Si", 0.1656, 0.6655, 0.0549], ["Si", 0.334, 0.0008, 0.0543], ["Si", 0.1666, 0.1669, 0.0554], ["Si", 0.3332, 0.5018, 0.0551], ["Si", 0.5, 0.8331, 0.0536], ["Si", 0.4995, 0.3337, 0.0557], ["Si", 0.6668, 0.6673, 0.0548], ["Si", 0.8334, 0.9995, 0.0543], ["Si", 0.6679, 0.1673, 0.0549], ["Si", 0.8327, 0.5007, 0.0548], ["Si", 0.9996, 0.8336, 0.0546], ["Si", 0.0005, 0.3335, 0.0554], ["C", 0.1667, 0.5, 0.0686], ["C", 0.3333, 0.8333, 0.0686], ["C", 0.1667, 1.0, 0.0686], ["C", 0.3333, 0.3333, 0.0686], ["C", 0.5, 0.6667, 0.0686], ["C", 0.5, 0.1667, 0.0686], ["C", 0.6667, 0.5, 0.0686], ["C", 0.8333, 0.8333, 0.0686], ["C", 0.6667, 1.0, 0.0686], ["C", 0.8333, 0.3333, 0.0686], ["C", 0.0, 0.6667, 0.0686], ["C", 0.0, 0.1667, 0.0686], ["Si", 0.1667, 0.5, 0.1099], ["Si", 0.3333, 0.8333, 0.1099], ["Si", 0.1667, 1.0, 0.1099], ["Si", 0.3333, 0.3333, 0.1099], ["Si", 0.5, 0.6667, 0.1099], ["Si", 0.5, 0.1667, 0.1099], ["Si", 0.6667, 0.5, 0.1099], ["Si", 0.8333, 0.8333, 0.1099], ["Si", 0.6667, 1.0, 0.1099], ["Si", 0.8333, 0.3333, 0.1099], ["Si", 0.0, 0.6667, 0.1099], ["Si", 0.0, 0.1667, 0.1099], ["C", 0.1667, 0.6667, 0.1237], ["C", 0.3333, 0.0, 0.1237], ["C", 0.1667, 0.1667, 0.1237], ["C", 0.3333, 0.5, 0.1237], ["C", 0.5, 0.8333, 0.1237], ["C", 0.5, 0.3333, 0.1237], ["C", 0.6667, 0.6667, 0.1237], ["C", 0.8333, 0.0, 0.1237], ["C", 0.6667, 0.1667, 0.1237], ["C", 0.8333, 0.5, 0.1237], ["C", 0.0, 0.8333, 0.1237], ["C", 0.0, 0.3333, 0.1237], ["Si", 0.1667, 0.6667, 0.1649], ["Si", 0.3333, 0.0, 0.1649], ["Si", 0.1667, 0.1667, 0.1649], ["Si", 0.3333, 0.5, 0.1649], ["Si", 0.5, 0.8333, 0.1649], ["Si", 0.5, 0.3333, 0.1649], ["Si", 0.6667, 0.6667, 0.1649], ["Si", 0.8333, 0.0, 0.1649], ["Si", 0.6667, 0.1667, 0.1649], ["Si", 0.8333, 0.5, 0.1649], ["Si", 0.0, 0.8333, 0.1649], ["Si", 0.0, 0.3333, 0.1649], ["C", 1.0, 0.5, 0.1785], ["C", 0.1667, 0.8333, 0.1785], ["C", 0.0, 0.0, 0.1785], ["C", 0.1667, 0.3333, 0.1785], ["C", 0.3333, 0.6667, 0.1785], ["C", 0.3333, 0.1667, 0.1785], ["C", 0.5, 0.5, 0.1785], ["C", 0.6667, 0.8333, 0.1785], ["C", 0.5, 1.0, 0.1785], ["C", 0.6667, 0.3333, 0.1785], ["C", 0.8333, 0.6667, 0.1785], ["C", 0.8333, 0.1667, 0.1785], ["Si", 1.0, 0.5, 0.2198], ["Si", 0.1667, 0.8333, 0.2198], ["Si", 0.0, 0.0, 0.2198], ["Si", 0.1667, 0.3333, 0.2198], ["Si", 0.3333, 0.6667, 0.2198], ["Si", 0.3333, 0.1667, 0.2198], ["Si", 0.5, 0.5, 0.2198], ["Si", 0.6667, 0.8333, 0.2198], ["Si", 0.5, 1.0, 0.2198], ["Si", 0.6667, 0.3333, 0.2198], ["Si", 0.8333, 0.6667, 0.2198], ["Si", 0.8333, 0.1667, 0.2198], ["C", 0.1667, 0.6667, 0.2336], ["C", 0.3333, 0.0, 0.2336], ["C", 0.1667, 0.1667, 0.2336], ["C", 0.3333, 0.5, 0.2336], ["C", 0.5, 0.8333, 0.2336], ["C", 0.5, 0.3333, 0.2336], ["C", 0.6667, 0.6667, 0.2336], ["C", 0.8333, 0.0, 0.2336], ["C", 0.6667, 0.1667, 0.2336], ["C", 0.8333, 0.5, 0.2336], ["C", 0.0, 0.8333, 0.2336], ["C", 0.0, 0.3333, 0.2336], ["H", 0.1667, 0.6667, 0.2569], ["H", 0.3333, 0.0, 0.2569], ["H", 0.1667, 0.1667, 0.2569], ["H", 0.3333, 0.5, 0.2569], ["H", 0.5, 0.8333, 0.2569], ["H", 0.5, 0.3333, 0.2569], ["H", 0.6667, 0.6667, 0.2569], ["H", 0.8333, 0.0, 0.2569], ["H", 0.6667, 0.1667, 0.2569], ["H", 0.8333, 0.5, 0.2569], ["H", 0.0, 0.8333, 0.2569], ["H", 0.0, 0.3333, 0.2569], ["Si", 0.7583, 0.7467, 0.9403], ["Si", 0.7461, 0.1122, 0.8117], ["O", 0.2361, 0.225, 0.7371], ["O", 0.8067, 0.4527, 0.7037], ["Si", 0.8272, 0.9203, 0.848], ["Si", 0.0364, 0.3036, 0.6686], ["O", 0.4565, 0.6362, 0.8807], ["O", 0.5035, 0.315, 0.7413], ["O", 0.334, 0.8542, 0.9221], ["Si", 0.484, 0.5187, 0.6678], ["O", 0.5771, 0.5931, 0.7553], ["Si", 0.5919, 0.1846, 0.9435], ["O", 0.7291, 0.9796, 0.8314], ["O", 0.0164, 0.3758, 0.9158], ["O", 0.5999, 0.0788, 0.7924], ["O", 0.7655, 0.5416, 0.7593], ["O", 0.216, 0.0293, 0.8292], ["O", 0.2877, 0.6608, 0.9621], ["Si", 0.9266, 0.8352, 0.653], ["O", 0.7463, 0.2494, 0.9269], ["Al", 0.6018, 0.4072, 0.833], ["O", 0.9909, 0.068, 0.8521], ["O", 0.3389, 0.3661, 0.9179], ["O", 0.062, 0.1954, 0.6898], ["O", 0.6343, 0.8118, 0.7159], ["O", 0.3991, 0.3539, 0.6783], ["O", 0.0779, 0.1516, 0.9111], ["O", 0.3363, 0.0452, 0.7578], ["O", 0.5289, 0.4083, 0.7983], ["Si", 0.2083, 0.7324, 0.9423], ["O", 0.1171, 0.3082, 0.6366], ["O", 0.8298, 0.6997, 0.631], ["O", 0.0286, 0.5673, 0.6348], ["O", 0.9052, 0.8481, 0.8277], ["Si", 0.3463, 0.1122, 0.8535], ["O", 0.959, 0.4555, 0.9654], ["O", 0.8737, 0.1818, 0.9645], ["O", 0.2097, 0.5314, 0.7781], ["O", 0.7682, 0.1075, 0.721], ["Si", 0.3284, 0.9912, 0.9086], ["O", 0.3209, 0.6045, 0.8305], ["O", 0.64, 0.6033, 0.6831], ["Si", 0.6259, 0.9591, 0.7137], ["O", 0.3073, 0.7984, 0.7942], ["O", 0.8319, 0.743, 0.7232], ["Si", 0.3372, 0.3516, 0.9524], ["O", 0.1768, 0.9791, 0.9186], ["O", 0.0147, 0.7718, 0.671], ["O", 0.2762, 0.6213, 0.7245], ["O", 0.6519, 0.6351, 0.9159], ["Si", 0.3476, 0.1636, 0.7347], ["Si", 0.6284, 0.9731, 0.6461], ["Al", 0.7085, 0.1336, 0.7552], ["O", 0.8912, 0.8709, 0.9213], ["O", 0.4974, 0.9854, 0.6306], ["Al", 0.7525, 0.3412, 0.6719], ["O", 0.1907, 0.3442, 0.9659], ["O", 0.3419, 0.9845, 0.8736], ["O", 0.5008, 0.2207, 0.8406], ["O", 0.9676, 0.0511, 0.739], ["Si", 0.9175, 0.0106, 0.772], ["O", 0.0345, 0.0201, 0.9642], ["O", 0.4812, 0.4906, 0.9659], ["Si", 0.0481, 0.0069, 0.929], ["O", 0.5298, 0.9637, 0.7421], ["O", 0.7228, 0.3679, 0.6336], ["Si", 0.907, 0.4444, 0.8348], ["O", 0.7278, 0.8076, 0.8717], ["O", 0.633, 0.8318, 0.6321], ["O", 0.811, 0.8359, 0.7741], ["O", 0.8489, 0.2703, 0.8252], ["O", 0.8258, 0.0955, 0.7803], ["O", 0.5859, 0.9581, 0.6796], ["Si", 0.7528, 0.6943, 0.7542], ["Si", 0.6106, 0.6415, 0.8818], ["O", 0.0682, 0.6357, 0.9213], ["Si", 0.7308, 0.7575, 0.699], ["Si", 0.8424, 0.4597, 0.7376], ["Si", 0.3036, 0.5577, 0.8646], ["O", 0.3343, 0.205, 0.9651], ["O", 0.5024, 0.5141, 0.6329], ["Si", 0.143, 0.5108, 0.7462], ["O", 0.9294, 0.4629, 0.8704], ["O", 0.8802, 0.2853, 0.6686], ["Si", 0.2709, 0.6115, 0.6895], ["O", 0.0603, 0.5602, 0.8192], ["O", 0.189, 0.8458, 0.6296], ["O", 0.5356, 0.0374, 0.9634], ["O", 0.2036, 0.6102, 0.8803], ["O", 0.2125, 0.3819, 0.8698], ["O", 0.4095, 0.6158, 0.6744], ["O", 0.1543, 0.8123, 0.9652], ["Si", 0.0571, 0.0068, 0.8262], ["O", 0.7775, 0.1034, 0.6319], ["O", 0.3499, 0.1644, 0.6379], ["Si", 0.9037, 0.3168, 0.9429], ["Si", 0.5698, 0.4406, 0.7655], ["O", 0.3244, 0.1056, 0.7005], ["Si", 0.2202, 0.2705, 0.8928], ["Si", 0.2257, 0.6321, 0.8062], ["O", 0.684, 0.8181, 0.9616], ["Si", 0.0495, 0.5185, 0.8962], ["O", 0.6007, 0.5187, 0.8607], ["O", 0.8346, 0.874, 0.6751], ["O", 0.2886, 0.1935, 0.8743], ["Si", 0.1146, 0.7201, 0.6541], ["O", 0.5681, 0.2264, 0.6764], ["O", 0.016, 0.553, 0.7435], ["Al", 0.417, 0.9548, 0.7743], ["O", 0.1344, 0.4633, 0.6811], ["O", 0.4676, 0.1428, 0.9195], ["O", 0.7674, 0.3134, 0.7559], ["O", 0.2431, 0.733, 0.6743], ["Si", 0.0857, 0.2058, 0.7249], ["O", 0.8196, 0.6714, 0.9633], ["O", 0.0514, 0.0708, 0.7941], ["O", 0.6304, 0.3183, 0.9659], ["Si", 0.4127, 0.2084, 0.6726], ["O", 0.0734, 0.3418, 0.7371], ["O", 0.7821, 0.4723, 0.8247], ["O", 0.0087, 0.9801, 0.6329]]}, "structure_after_r2scan": {"lattice_angstrom": [[9.228, 5.328, 0.0], [-9.228, 5.328, 0.0], [0.0, 0.0, 45.822]], "sites_fractional": [["Si", 0.0007, 0.5088, 0.6003], ["Si", 0.1722, 0.8374, 0.5953], ["Si", 0.0033, 0.9961, 0.5982], ["Si", 0.1523, 0.3236, 0.6019], ["Si", 0.3337, 0.6663, 0.5902], ["Si", 0.3393, 0.1677, 0.6023], ["Si", 0.5016, 0.4993, 0.5986], ["Si", 0.6635, 0.8295, 0.5972], ["Si", 0.4972, 0.0004, 0.5962], ["Si", 0.6795, 0.34, 0.6006], ["Si", 0.8332, 0.6706, 0.5966], ["Si", 0.8219, 0.1554, 0.5988], ["C", 0.1674, 0.6664, 0.5831], ["C", 0.335, 0.0051, 0.5838], ["C", 0.1696, 0.1678, 0.587], ["C", 0.3275, 0.4939, 0.5868], ["C", 0.4997, 0.8332, 0.5825], ["C", 0.5041, 0.3335, 0.5867], ["C", 0.6634, 0.6652, 0.5838], ["C", 0.835, 0.9963, 0.5844], ["C", 0.6651, 0.1674, 0.5841], ["C", 0.8374, 0.5063, 0.5843], ["C", 0.0028, 0.8331, 0.5829], ["C", 0.9925, 0.3327, 0.5874], ["Si", 0.1658, 0.6661, 0.5419], ["Si", 0.334, 0.0025, 0.5429], ["Si", 0.1676, 0.1669, 0.5445], ["Si", 0.3317, 0.4977, 0.5431], ["Si", 0.5003, 0.8338, 0.5416], ["Si", 0.5012, 0.3327, 0.5445], ["Si", 0.6664, 0.6663, 0.5429], ["Si", 0.8341, 0.9992, 0.5433], ["Si", 0.6665, 0.1677, 0.5433], ["Si", 0.834, 0.5006, 0.5434], ["Si", 0.0004, 0.8335, 0.5426], ["Si", 0.9976, 0.3328, 0.5445], ["C", 0.1667, 0.5, 0.5295], ["C", 0.3333, 0.8333, 0.5295], ["C", 0.1667, 1.0, 0.5295], ["C", 0.3333, 0.3333, 0.5295], ["C", 0.5, 0.6667, 0.5295], ["C", 0.5, 0.1667, 0.5295], ["C", 0.6667, 0.5, 0.5295], ["C", 0.8333, 0.8333, 0.5295], ["C", 0.6667, 1.0, 0.5295], ["C", 0.8333, 0.3333, 0.5295], ["C", 0.0, 0.6667, 0.5295], ["C", 0.0, 0.1667, 0.5295], ["Si", 0.1667, 0.5, 0.4882], ["Si", 0.3333, 0.8333, 0.4882], ["Si", 0.1667, 1.0, 0.4882], ["Si", 0.3333, 0.3333, 0.4882], ["Si", 0.5, 0.6667, 0.4882], ["Si", 0.5, 0.1667, 0.4882], ["Si", 0.6667, 0.5, 0.4882], ["Si", 0.8333, 0.8333, 0.4882], ["Si", 0.6667, 1.0, 0.4882], ["Si", 0.8333, 0.3333, 0.4882], ["Si", 0.0, 0.6667, 0.4882], ["Si", 0.0, 0.1667, 0.4882], ["C", 0.1667, 0.6667, 0.4744], ["C", 0.3333, 0.0, 0.4744], ["C", 0.1667, 0.1667, 0.4744], ["C", 0.3333, 0.5, 0.4744], ["C", 0.5, 0.8333, 0.4744], ["C", 0.5, 0.3333, 0.4744], ["C", 0.6667, 0.6667, 0.4744], ["C", 0.8333, 0.0, 0.4744], ["C", 0.6667, 0.1667, 0.4744], ["C", 0.8333, 0.5, 0.4744], ["C", 0.0, 0.8333, 0.4744], ["C", 0.0, 0.3333, 0.4744], ["Si", 0.1667, 0.6667, 0.4332], ["Si", 0.3333, 0.0, 0.4332], ["Si", 0.1667, 0.1667, 0.4332], ["Si", 0.3333, 0.5, 0.4332], ["Si", 0.5, 0.8333, 0.4332], ["Si", 0.5, 0.3333, 0.4332], ["Si", 0.6667, 0.6667, 0.4332], ["Si", 0.8333, 0.0, 0.4332], ["Si", 0.6667, 0.1667, 0.4332], ["Si", 0.8333, 0.5, 0.4332], ["Si", 0.0, 0.8333, 0.4332], ["Si", 0.0, 0.3333, 0.4332], ["C", 1.0, 0.5, 0.4196], ["C", 0.1667, 0.8333, 0.4196], ["C", 0.0, 0.0, 0.4196], ["C", 0.1667, 0.3333, 0.4196], ["C", 0.3333, 0.6667, 0.4196], ["C", 0.3333, 0.1667, 0.4196], ["C", 0.5, 0.5, 0.4196], ["C", 0.6667, 0.8333, 0.4196], ["C", 0.5, 1.0, 0.4196], ["C", 0.6667, 0.3333, 0.4196], ["C", 0.8333, 0.6667, 0.4196], ["C", 0.8333, 0.1667, 0.4196], ["Si", 1.0, 0.5, 0.3783], ["Si", 0.1667, 0.8333, 0.3783], ["Si", 0.0, 0.0, 0.3783], ["Si", 0.1667, 0.3333, 0.3783], ["Si", 0.3333, 0.6667, 0.3783], ["Si", 0.3333, 0.1667, 0.3783], ["Si", 0.5, 0.5, 0.3783], ["Si", 0.6667, 0.8333, 0.3783], ["Si", 0.5, 1.0, 0.3783], ["Si", 0.6667, 0.3333, 0.3783], ["Si", 0.8333, 0.6667, 0.3783], ["Si", 0.8333, 0.1667, 0.3783], ["C", 0.1667, 0.6667, 0.3645], ["C", 0.3333, 0.0, 0.3645], ["C", 0.1667, 0.1667, 0.3645], ["C", 0.3333, 0.5, 0.3645], ["C", 0.5, 0.8333, 0.3645], ["C", 0.5, 0.3333, 0.3645], ["C", 0.6667, 0.6667, 0.3645], ["C", 0.8333, 0.0, 0.3645], ["C", 0.6667, 0.1667, 0.3645], ["C", 0.8333, 0.5, 0.3645], ["C", 0.0, 0.8333, 0.3645], ["C", 0.0, 0.3333, 0.3645], ["H", 0.1667, 0.6667, 0.3411], ["H", 0.3333, 0.0, 0.3411], ["H", 0.1667, 0.1667, 0.3411], ["H", 0.3333, 0.5, 0.3411], ["H", 0.5, 0.8333, 0.3411], ["H", 0.5, 0.3333, 0.3411], ["H", 0.6667, 0.6667, 0.3411], ["H", 0.8333, 0.0, 0.3411], ["H", 0.6667, 0.1667, 0.3411], ["H", 0.8333, 0.5, 0.3411], ["H", 0.0, 0.8333, 0.3411], ["H", 0.0, 0.3333, 0.3411], ["Si", 0.9905, 0.4896, 0.0004], ["Si", 0.1626, 0.8271, 0.0005], ["Si", 0.0062, 0.0017, 0.9994], ["Si", 0.1687, 0.3339, 0.0016], ["Si", 0.3234, 0.6627, 0.9984], ["Si", 0.3324, 0.1701, 0.0007], ["Si", 0.4979, 0.4995, 0.0018], ["Si", 0.6685, 0.828, 0.9975], ["Si", 0.5075, 0.005, 0.9989], ["Si", 0.6603, 0.3307, 0.0011], ["Si", 0.8305, 0.6649, 0.9996], ["Si", 0.8404, 0.1661, 0.0003], ["C", 0.1598, 0.6604, 0.0141], ["C", 0.3343, 0.9998, 0.0117], ["C", 0.1662, 0.1663, 0.0149], ["C", 0.3327, 0.5034, 0.0143], ["C", 0.4992, 0.8313, 0.0104], ["C", 0.4979, 0.3332, 0.0154], ["C", 0.6655, 0.6652, 0.0139], ["C", 0.8338, 0.9961, 0.0122], ["C", 0.6719, 0.1682, 0.0139], ["C", 0.8292, 0.4985, 0.0134], ["C", 0.9988, 0.832, 0.0133], ["C", 0.002, 0.3318, 0.0148], ["Si", 0.1651, 0.6648, 0.0549], ["Si", 0.3337, 0.0002, 0.0542], ["Si", 0.1663, 0.1664, 0.0553], ["Si", 0.333, 0.5012, 0.0551], ["Si", 0.4999, 0.8326, 0.0536], ["Si", 0.4995, 0.3333, 0.0556], ["Si", 0.6664, 0.6665, 0.0548], ["Si", 0.8332, 0.9989, 0.0542], ["Si", 0.6679, 0.1669, 0.0549], ["Si", 0.8325, 0.5, 0.0548], ["Si", 0.9995, 0.833, 0.0546], ["Si", 0.0006, 0.3332, 0.0554], ["C", 0.1667, 0.5, 0.0686], ["C", 0.3333, 0.8333, 0.0686], ["C", 0.1667, 1.0, 0.0686], ["C", 0.3333, 0.3333, 0.0686], ["C", 0.5, 0.6667, 0.0686], ["C", 0.5, 0.1667, 0.0686], ["C", 0.6667, 0.5, 0.0686], ["C", 0.8333, 0.8333, 0.0686], ["C", 0.6667, 1.0, 0.0686], ["C", 0.8333, 0.3333, 0.0686], ["C", 0.0, 0.6667, 0.0686], ["C", 0.0, 0.1667, 0.0686], ["Si", 0.1667, 0.5, 0.1099], ["Si", 0.3333, 0.8333, 0.1099], ["Si", 0.1667, 1.0, 0.1099], ["Si", 0.3333, 0.3333, 0.1099], ["Si", 0.5, 0.6667, 0.1099], ["Si", 0.5, 0.1667, 0.1099], ["Si", 0.6667, 0.5, 0.1099], ["Si", 0.8333, 0.8333, 0.1099], ["Si", 0.6667, 1.0, 0.1099], ["Si", 0.8333, 0.3333, 0.1099], ["Si", 0.0, 0.6667, 0.1099], ["Si", 0.0, 0.1667, 0.1099], ["C", 0.1667, 0.6667, 0.1237], ["C", 0.3333, 0.0, 0.1237], ["C", 0.1667, 0.1667, 0.1237], ["C", 0.3333, 0.5, 0.1237], ["C", 0.5, 0.8333, 0.1237], ["C", 0.5, 0.3333, 0.1237], ["C", 0.6667, 0.6667, 0.1237], ["C", 0.8333, 0.0, 0.1237], ["C", 0.6667, 0.1667, 0.1237], ["C", 0.8333, 0.5, 0.1237], ["C", 0.0, 0.8333, 0.1237], ["C", 0.0, 0.3333, 0.1237], ["Si", 0.1667, 0.6667, 0.1649], ["Si", 0.3333, 0.0, 0.1649], ["Si", 0.1667, 0.1667, 0.1649], ["Si", 0.3333, 0.5, 0.1649], ["Si", 0.5, 0.8333, 0.1649], ["Si", 0.5, 0.3333, 0.1649], ["Si", 0.6667, 0.6667, 0.1649], ["Si", 0.8333, 0.0, 0.1649], ["Si", 0.6667, 0.1667, 0.1649], ["Si", 0.8333, 0.5, 0.1649], ["Si", 0.0, 0.8333, 0.1649], ["Si", 0.0, 0.3333, 0.1649], ["C", 1.0, 0.5, 0.1785], ["C", 0.1667, 0.8333, 0.1785], ["C", 0.0, 0.0, 0.1785], ["C", 0.1667, 0.3333, 0.1785], ["C", 0.3333, 0.6667, 0.1785], ["C", 0.3333, 0.1667, 0.1785], ["C", 0.5, 0.5, 0.1785], ["C", 0.6667, 0.8333, 0.1785], ["C", 0.5, 1.0, 0.1785], ["C", 0.6667, 0.3333, 0.1785], ["C", 0.8333, 0.6667, 0.1785], ["C", 0.8333, 0.1667, 0.1785], ["Si", 1.0, 0.5, 0.2198], ["Si", 0.1667, 0.8333, 0.2198], ["Si", 0.0, 0.0, 0.2198], ["Si", 0.1667, 0.3333, 0.2198], ["Si", 0.3333, 0.6667, 0.2198], ["Si", 0.3333, 0.1667, 0.2198], ["Si", 0.5, 0.5, 0.2198], ["Si", 0.6667, 0.8333, 0.2198], ["Si", 0.5, 1.0, 0.2198], ["Si", 0.6667, 0.3333, 0.2198], ["Si", 0.8333, 0.6667, 0.2198], ["Si", 0.8333, 0.1667, 0.2198], ["C", 0.1667, 0.6667, 0.2336], ["C", 0.3333, 0.0, 0.2336], ["C", 0.1667, 0.1667, 0.2336], ["C", 0.3333, 0.5, 0.2336], ["C", 0.5, 0.8333, 0.2336], ["C", 0.5, 0.3333, 0.2336], ["C", 0.6667, 0.6667, 0.2336], ["C", 0.8333, 0.0, 0.2336], ["C", 0.6667, 0.1667, 0.2336], ["C", 0.8333, 0.5, 0.2336], ["C", 0.0, 0.8333, 0.2336], ["C", 0.0, 0.3333, 0.2336], ["H", 0.1667, 0.6667, 0.2569], ["H", 0.3333, 0.0, 0.2569], ["H", 0.1667, 0.1667, 0.2569], ["H", 0.3333, 0.5, 0.2569], ["H", 0.5, 0.8333, 0.2569], ["H", 0.5, 0.3333, 0.2569], ["H", 0.6667, 0.6667, 0.2569], ["H", 0.8333, 0.0, 0.2569], ["H", 0.6667, 0.1667, 0.2569], ["H", 0.8333, 0.5, 0.2569], ["H", 0.0, 0.8333, 0.2569], ["H", 0.0, 0.3333, 0.2569], ["Si", 0.7573, 0.7387, 0.9409], ["Si", 0.7499, 0.0936, 0.8123], ["O", 0.2387, 0.2078, 0.7372], ["O", 0.8091, 0.4401, 0.7045], ["Si", 0.8294, 0.8986, 0.8477], ["Si", 0.0402, 0.2928, 0.669], ["O", 0.4591, 0.6159, 0.8806], ["O", 0.5062, 0.301, 0.7421], ["O", 0.3378, 0.8489, 0.9237], ["Si", 0.4879, 0.5109, 0.6683], ["O", 0.5798, 0.5783, 0.7566], ["Si", 0.5944, 0.1805, 0.9436], ["O", 0.7319, 0.9594, 0.8316], ["O", 0.0216, 0.3689, 0.9169], ["O", 0.6039, 0.0594, 0.7928], ["O", 0.7682, 0.5264, 0.76], ["O", 0.2168, 0.008, 0.8301], ["O", 0.2858, 0.6534, 0.9629], ["Si", 0.9311, 0.8295, 0.6534], ["O", 0.7486, 0.2453, 0.9268], ["Al", 0.6046, 0.3881, 0.8339], ["O", 0.9925, 0.0456, 0.8525], ["O", 0.3386, 0.3552, 0.9178], ["O", 0.0655, 0.1822, 0.6897], ["O", 0.637, 0.7977, 0.7165], ["O", 0.4042, 0.3463, 0.6792], ["O", 0.079, 0.1407, 0.9109], ["O", 0.3413, 0.0301, 0.7577], ["O", 0.5321, 0.3926, 0.7992], ["Si", 0.2085, 0.7251, 0.9428], ["O", 0.1177, 0.3001, 0.6367], ["O", 0.8327, 0.6947, 0.6315], ["O", 0.033, 0.5605, 0.6352], ["O", 0.9081, 0.8272, 0.8274], ["Si", 0.3474, 0.0957, 0.854], ["O", 0.9572, 0.4508, 0.9655], ["O", 0.8731, 0.1778, 0.9649], ["O", 0.2146, 0.5138, 0.7785], ["O", 0.7722, 0.0917, 0.7222], ["Si", 0.3307, 0.9833, 0.9095], ["O", 0.324, 0.5909, 0.8308], ["O", 0.645, 0.5929, 0.6833], ["Si", 0.6294, 0.9455, 0.7142], ["O", 0.3085, 0.7816, 0.7942], ["O", 0.834, 0.7279, 0.7237], ["Si", 0.3365, 0.3464, 0.9525], ["O", 0.1784, 0.9702, 0.9194], ["O", 0.0201, 0.7669, 0.6713], ["O", 0.2769, 0.6094, 0.7254], ["O", 0.6529, 0.6236, 0.9168], ["Si", 0.3524, 0.1493, 0.7348], ["Si", 0.6288, 0.9682, 0.6466], ["Al", 0.7113, 0.1166, 0.7562], ["O", 0.8911, 0.862, 0.9219], ["O", 0.4974, 0.9799, 0.6313], ["Al", 0.7572, 0.3331, 0.6721], ["O", 0.1909, 0.3401, 0.966], ["O", 0.3438, 0.9706, 0.8747], ["O", 0.5019, 0.2016, 0.8409], ["O", 0.9715, 0.0356, 0.7391], ["Si", 0.9223, 0.9953, 0.7721], ["O", 0.0355, 0.0142, 0.9644], ["O", 0.4788, 0.486, 0.9661], ["Si", 0.0485, 0.9975, 0.9294], ["O", 0.532, 0.9466, 0.7425], ["O", 0.7301, 0.3647, 0.6339], ["Si", 0.9109, 0.4258, 0.8352], ["O", 0.7308, 0.7862, 0.8714], ["O", 0.6346, 0.8281, 0.6325], ["O", 0.8147, 0.8209, 0.7744], ["O", 0.8521, 0.2504, 0.8263], ["O", 0.8321, 0.0808, 0.7808], ["O", 0.5892, 0.9493, 0.6802], ["Si", 0.755, 0.6785, 0.7547], ["Si", 0.6132, 0.6223, 0.8823], ["O", 0.0722, 0.6288, 0.921], ["Si", 0.7357, 0.7463, 0.6994], ["Si", 0.8431, 0.4421, 0.7384], ["Si", 0.3061, 0.5419, 0.8647], ["O", 0.3341, 0.2009, 0.9653], ["O", 0.5025, 0.5074, 0.6335], ["Si", 0.1455, 0.494, 0.7468], ["O", 0.9371, 0.4497, 0.8705], ["O", 0.885, 0.277, 0.6701], ["Si", 0.2737, 0.6009, 0.6904], ["O", 0.0627, 0.5404, 0.8191], ["O", 0.1936, 0.8388, 0.6301], ["O", 0.5392, 0.0348, 0.9638], ["O", 0.2119, 0.5983, 0.8815], ["O", 0.2111, 0.3662, 0.8694], ["O", 0.4148, 0.6081, 0.6759], ["O", 0.1503, 0.8023, 0.9655], ["Si", 0.059, 0.9867, 0.8263], ["O", 0.7764, 0.101, 0.6325], ["O", 0.3524, 0.1596, 0.638], ["Si", 0.9049, 0.3122, 0.9433], ["Si", 0.5726, 0.4253, 0.7665], ["O", 0.3308, 0.0953, 0.7003], ["Si", 0.222, 0.2573, 0.8927], ["Si", 0.2283, 0.6153, 0.8062], ["O", 0.6838, 0.8115, 0.9619], ["Si", 0.0557, 0.5094, 0.8966], ["O", 0.6053, 0.4966, 0.8625], ["O", 0.8394, 0.8657, 0.6761], ["O", 0.292, 0.1808, 0.8744], ["Si", 0.1187, 0.7131, 0.6544], ["O", 0.5724, 0.2185, 0.6758], ["O", 0.0158, 0.5325, 0.7452], ["Al", 0.4198, 0.9373, 0.7742], ["O", 0.1409, 0.4505, 0.682], ["O", 0.4686, 0.1371, 0.9198], ["O", 0.7648, 0.2953, 0.7564], ["O", 0.243, 0.7206, 0.6752], ["Si", 0.0895, 0.1901, 0.7249], ["O", 0.8185, 0.6646, 0.964], ["O", 0.0555, 0.0526, 0.7943], ["O", 0.6313, 0.3131, 0.966], ["Si", 0.4167, 0.2007, 0.6725], ["O", 0.0783, 0.3258, 0.7376], ["O", 0.7839, 0.4507, 0.8254], ["O", 0.011, 0.9754, 0.6335]]}, "definitions": "The barrier for holes is the channel's valence edge less the insulator's, and that for electrons is the insulator's conduction edge less the channel's. By our own rule, the glass's valence edge passes over one filled level for every 20 anions, which in oxides usually puts it 0.2 to 0.7 eV under the highest, and with nitrogen can put it further. Its conduction edge passes over up to as many empty levels that are spread over fewer than ten atoms.", "run_times": ["r²SCAN and HSE06 on the channel's crystal (8 atoms): 8 s on 16 vCPUs (Intel Xeon).", "melt, quench and vibrations of the glass with PET-MAD, 6 runs (118 atoms): 2,426 to 2,746 s each on 4 vCPUs (AMD EPYC).", "r²SCAN relaxation of the glass in the DFT code, 6 runs (118 atoms): 82 to 181 s each on 16 vCPUs (AMD EPYC, Intel Xeon).", "levels of the glass in the DFT code, once with HSE06 and twice with dielectric-dependent PBE0, 6 runs (118 atoms): 219 to 574 s each on 16 vCPUs (AMD EPYC, Intel Xeon).", "melt and quench of the insulator on the channel with PET-MAD, 10 runs (289 atoms): 1,073 to 1,762 s each on 16 vCPUs (AMD EPYC).", "r²SCAN relaxation of the stack in the DFT code, 10 runs (385 atoms): 147 to 280 s each on 16 vCPUs (AMD EPYC)."]}